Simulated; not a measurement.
{"formula": "Cd(BH4)2", "space_group": "P4_2nm", "property": "lattice thermal conductivity", "of": {"temperature_K": 300}, "method": {"name": "harmonic phonons by finite displacements in r²SCAN", "program": "Our DFT code for the forces and phonopy 4.13 for the interpolation, with our own scripts for the force constants and sums", "known_error": "In our tests of r²SCAN, 11 of 136 crystals with a measured structure had an imaginary mode, and in 7 crystals whose lowest mode was at 20i to 73i cm⁻¹, VASP's lay within 9 cm⁻¹ of it."}, "notes": ["The remaining notes are on the crystal's structure and ground state.", "The gap in r²SCAN is typically 20 to 30% too narrow, by our tests."], "caution": "Some of these results are doubtful; see the notes after them.", "structure": {"cell": {"a": 6.014, "c": 5.771}, "sites": [["Cd", "2a", 0, 0, 0], ["B", "4c", 0.2291, 0.2291, 0.2683], ["H", "4c", 0.2042, 0.2042, 0.4733], ["H", "4c", 0.3669, 0.3669, 0.2016], ["H", "8d", 0.054, 0.3017, 0.1892]], "relaxed_in": "r²SCAN", "starting_structure": "a calculated one from the Materials Project"}, "values": {"conductivity_W_per_m_K": null}, "ground_state": {"method": "r²SCAN", "program": "our DFT code", "energy_above_hull_meV_per_atom": 34, "magnetic_order": "none"}, "notes_on_the_results": {"notes": ["No conductivity was calculated, since the Boltzmann equation needs every phonon to be real.", "There are imaginary modes at 6 of the 6 wavevectors that were calculated. The lowest calculated mode is 163i cm⁻¹ at Γ. It has 94% of its kinetic energy on H. H moves furthest. So the crystal would distort at 0 K, unless zero-point motion prevents it. Heat can make such a structure stable, which harmonic phonons can't show."]}, "run_times": {"this_property": ["Our DFT code, r²SCAN single point, 21 runs (22 atoms, 4×4×4 k-mesh): 11 to 17 s each on 4 vCPUs (AMD EPYC), summing to 4.9 min.", "Our DFT code, r²SCAN single point, 64 runs (44 atoms, 32 k-points): 7 to 17 s each on 16 vCPUs (AMD EPYC), summing to 11 min.", "Our DFT code, r²SCAN DFPT permittivity and Born charges with their ground state (22 atoms, 48 k-points, further k-points of its own for the field's response): 12 s on 16 vCPUs (AMD EPYC).", "phonopy, phonon spectrum and thermal properties from given force constants (22 atoms): 6 s on 4 vCPUs (Intel Xeon).", "phonopy, phonon density of states from given force constants (22 atoms): 2 s on 4 vCPUs (Intel Xeon).", "Together these used 3.3 vCPU-hours."]}}